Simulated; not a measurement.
{"formula": "LaRhTl", "space_group": "P-62m", "property": "optical response and colour of a metal", "method": {"name": "r²SCAN", "program": "dft", "known_error": "In our tests on 21 metals, its reflectance near 633 nm missed the measured one by 4 percentage points in the median, but by 19 to 28 in copper, TiN and AuAl₂, and in an earlier test by 38 in VN."}, "notes": ["The spectrum is that of independent particles, without local fields or spin–orbit coupling. The free electrons' damping isn't calculated, but taken as 0.1 eV. The transitions between bands are smeared by 0.1 eV, and their lifetimes, which would smooth peaks and dips, are left out.", "A reflectance is a flat surface's at normal incidence, and the colour is that of its mirror reflection in daylight. They and ε are means over polarisations. The film is free-standing and has that mean ε, and the sunlight is AM1.5G. The sphere is far smaller than the wavelength, and a value for a range is a mean over photon energy. The dip is the lowest clear local minimum from 390 to 750 nm, and its place is only rough.", "r²SCAN misplaces the f levels of La, so the transitions from or to them are unreliable.", "The lowest plasmon is taken as the first energy at which ε₁ rises through zero with an ε₂ under 2, or under 5 if that zero is sharp. The strongest peak of energy loss can lie far higher. Over 8 eV ε₁ often grazes zero, so the plasmon can be many eV wide, and another zero could have counted. Its energy hasn't been tested against measurement."], "structure": {"cell": {"a": 7.769, "c": 4.082}, "sites": [["La", "3f", 0.4088, 0, 0], ["Rh", "1a", 0, 0, 0], ["Rh", "2d", "1/3", "2/3", 0.5], ["Tl", "3g", 0.7471, 0, 0.5]], "relaxed_in": "r²SCAN", "starting_structure": "a calculated one from the Alexandria database"}, "values": {"unscreened_plasma_energy_of_free_electrons_eV": 3.2, "least_unscreened_plasma_energy_over_polarisations_eV": 2.78, "polarisation_of_plasmon_and_onset": "along c", "lowest_plasmon_eV": 10.01, "interband_onset_eV": null, "reflectance_percent": {"450 nm": 54, "550 nm": 53, "633 nm": 52, "650 nm": 52}, "permittivity_at_633_nm": {"ε1": 2.6, "ε2": 20}, "dip_in_reflectance": {"wavelength_nm": 400, "reflectance_percent": 44}, "interband_ε2": {"0.5 eV": 90, "0.75 eV": 51, "1 eV": 26, "1.25 eV": 25, "1.5 eV": 18, "2 eV": 20, "3 eV": 11, "5 eV": 7.3}, "colour_CIELAB": {"L*": 78, "a*": -1, "b*": 0, "C*": 1}, "sunlight_absorbed_by_an_opaque_piece_percent": 43, "daylight_through_a_10_nm_film_percent": 23, "width_of_hyperbolic_range_eV": 0.0, "absorption_of_a_small_sphere_in_water_um2_per_um3": {"400 to 700 nm": 16, "700 to 1350 nm": 6.5}, "mean_interband_ε2_from_800_to_2500_nm": 38}, "ground_state": {"method": "r²SCAN", "program": "dft", "energy_above_hull_meV_per_atom": 0, "magnetic_order": "none"}, "notes_on_the_results": {"notes": ["The free electrons' plasma energy is 3.20 eV (2.8 across c and 3.9 along c). The plasmon is given for light polarised along c, where the crystal conducts best. That polarisation's ε₁ first rises through zero at 1.17 eV, but with an ε₂ of 22 that is too damped to count as a plasmon. The lowest zero that is sharp, or has little loss, is the plasmon at 10.01 eV.", "For light polarised along c, the ε₂ of the transitions between bands is already over 1 at 0.3 eV, the lowest energy that is looked at, so no onset is given. A clear window, in which it stays under 1 just above the plasmon, is looked for only where the plasmon lies under 5 eV.", "At 633 nm, depending on the polarisation, it reflects 53% across c and 51% along c, a contrast of 2 points.", "The absorption of a small sphere of it in water has no strong, clear peak between 0.5 and 5 eV, but rises to 73 μm² per μm³ by 5 eV. The sphere's plasmon needs ε₁ near −3.5 and a small ε₂.", "From 2.92 eV to 3.55 eV, ε₁ is negative for one polarisation and positive for another, and that is the widest of several such stretches. But to count as hyperbolic it has to be larger in size than ε₂ in both, and no such range is 0.05 eV wide. Within that stretch it comes nearest at 3.08 eV, where ε is 2.3 + 11i across c and −3.7 + 9.8i along c."]}, "run_times": {"this_property": ["r²SCAN single point with independent-particle optics (9 atoms, 396 k-points, 174 bands, k·p interpolation between the k-points): 85 s on 4 vCPUs (AMD EPYC)."]}}